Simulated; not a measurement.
{"formula": "La3RuPd2", "space_group": "P4/mmm", "property": "relaxed structure and formation energy", "method": {"name": "r²SCAN", "program": "dft", "known_error": "On alloys and other crystals with few anions or none in our tests, it missed measured formation enthalpies by 0.05 eV per atom and volumes by 1.5% on average. Its competing phases and elements may have used any of our builds. Put on one zero, their energies agreed within 0.13 meV per atom in nine of ten, but about one magnetic run in fifty ended in another state."}, "notes": ["A learned potential took the relaxation's first steps, and DFT finished it. No distortion of lower symmetry was looked for, except any that an order of spins or orbitals brings, so the crystal may be unstable against one.", "The hull is built from a list of measured and predicted phases of these elements, in the same method. Most of those were relaxed by a learned potential and then loosely by DFT, which in a few left the potential's cell as it was.", "In our tests the cohesive energies of 22 transition metals missed by 0.4 eV per atom on average, and a compound carries its elements' errors in proportion.", "The states at the Fermi level are averaged over about 0.1 eV.", "A label such as La1 counts that element's sites, in the structure's order.", "The formation energy is relative to double hcp La, hcp Ru and fcc Pd (ferromagnetic in r²SCAN, unlike the real metal; the moments lower that metal by about 10 meV per Pd atom).", "Our list of phases has no other structure of this formula, so none was compared."], "structure": {"cell": {"a": 3.585, "c": 11.148}, "sites": [["La", "1a", 0, 0, 0], ["La", "2g", 0, 0, 0.3426], ["Ru", "1d", 0.5, 0.5, 0.5], ["Pd", "2h", 0.5, 0.5, 0.1641]], "relaxed_in": "r²SCAN", "before_relaxation": {"source": "a calculated one from the Alexandria database", "space_group": "P4/mmm", "cell": {"a": 3.587, "c": 11.211}, "sites": [["La", "1a", 0, 0, 0], ["La", "2g", 0, 0, 0.3422], ["Ru", "1d", 0.5, 0.5, 0.5], ["Pd", "2h", 0.5, 0.5, 0.1655]]}}, "values": {"formation_energy_eV_per_atom": -0.585, "energy_above_hull_meV_per_atom": 59, "cohesive_energy_eV_per_atom": 4.97, "band_gap_eV": 0.0, "states_at_fermi_level_per_eV_per_atom": 0.48, "unenhanced_sommerfeld_coefficient_mJ_per_K2_per_mol_of_atoms": 1.13, "density_g_per_cm3": 8.47, "volume_Å3_per_atom": 23.87, "magnetic_order": "none", "dimensions_of_bonding": 3, "is_polar": false, "nearest_neighbours_Å": {"La–Ru": 3.08, "La–Pd": 3.13}, "neighbours": {"La1": "8 Pd at 3.13 Å and 6 La (4 at 3.58 and 2 at 3.82 Å)", "La2": "4 Ru at 3.08 Å, 4 Pd at 3.22 Å and 6 La (1 at 3.51, 4 at 3.58 and 1 at 3.82 Å)", "Ru": "8 La at 3.08 Å and 4 Ru at 3.58 Å", "Pd": "8 La (4 at 3.13 and 4 at 3.22 Å) and 5 Pd (4 at 3.58 and 1 at 3.66 Å)"}, "shortest_distances_of_other_pairs_Å": {"Ru–Pd": 3.74}, "lowest_mixture_of_other_formulas": [{"formula": "LaPd", "space_group": "Cmcm", "share_of_atoms": 0.667, "formation_energy_eV_per_atom": -0.844, "structure_is_from": "the Materials Project"}, {"formula": "LaRu", "space_group": "P6_3/mmc", "share_of_atoms": 0.333, "formation_energy_eV_per_atom": -0.244, "structure_is_from": "OQMD"}], "energy_above_that_mixture_meV_per_atom": 59}, "notes_on_the_results": {"notes": ["No lower state came from starting with parallel or opposed spins."]}, "run_times": {"relaxation_and_ground_state": ["The learned potential PET-MAD, first guess at the structure, which DFT may not use (6 atoms): 13 s on 4 vCPUs (AMD EPYC).", "r²SCAN single point, 10 runs: from 7 s (6 atoms, 256 k-points, light settings) to 41 s (12 atoms, 128 k-points, spin-polarised, light settings) on 4 vCPUs (AMD EPYC), summing to 3.3 min.", "r²SCAN relaxation (6 atoms, 288 k-points, 5 steps): 16 s on 4 vCPUs (AMD EPYC).", "r²SCAN relaxation (6 atoms, 588 k-points, 4 steps): 9 s on 16 vCPUs (AMD EPYC).", "r²SCAN single point with band energies (6 atoms, 324 k-points, bands at 156 k-points): 17 s on 4 vCPUs (AMD EPYC).", "Together these used 19 vCPU-minutes."]}}